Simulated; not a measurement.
{"material": "amorphous La₀.₇Ta₀.₃O₁.₈ on Ge", "family": "amorphous insulators on silicon, germanium and other cubic channels", "design": {"channel": "Ge", "host": "La", "guest": "Ta", "share": 0.3, "nitrogen": 0}, "what": "one periodic stack of amorphous La₀.₇Ta₀.₃O₁.₈ and Ge(001), with two interfaces", "formula": "La28Ta12Ge88O88", "method": "A stack is periodic, with two abrupt interfaces on Ge(001), and has no native oxide, interlayer, hydrogen or fixed charge. The insulator has just enough extra anions to take the electrons of the faces' cut bonds. The insulator was melted and quenched between the faces by the learned potential PET-MAD, with every mass set to 25 u, under restraints that keep the channel whole, its back bonds free of anions, the anions apart and the film unpolarised. Then r²SCAN relaxed it for up to about eight steps at one k-point, with the channel's inner planes held, and lined up the two sides by the potentials at their atoms. The insulator's edges are medians over 6 cells of the glass alone, which PET-MAD quenched and r²SCAN relaxed. They are from PBE0 with 1/ε∞ of exact exchange, in one snapshot of PET-MAD's zero-point and 300 K vibrations. The channel's edges are HSE06's at r²SCAN's lattice, with the valence edge raised as spin–orbit coupling raises r²SCAN's. The code is our DFT code, but for the channel's lattice and spin–orbit shift and the glass's ε∞, which are VASP's.", "check_against_measurements": {"summary": "This method failed its check, against internal photoemission from one group on 12 channels and photoemission from seven groups on silicon. Between channels, a change in the insulator's conduction edge over the channel's valence edge was 0.68 eV off (root mean square), where 0.5 was allowed and predicting no change gives 0.70. A change of insulator was 0.69 eV off for electrons, against 0.64, and 0.87 for holes, against 0.92. Without silica, both were about twice as far off as predicting no change. Against internal photoemission, the conduction edges of insulators other than silica lay 0.5 eV too low on silicon, on average, and 0.5 eV too high on germanium. Barriers for holes were 0.7 eV too high on average, and Al₂O₃'s and HfO₂'s on silicon 0.9 to 2.3 eV too high. Nine of the alloy channels weren't compared, SiGe among them. The channel's gap, which the barrier for electrons subtracts, is unchecked, as are the density, the permittivity and the bonds.", "properties": {}}, "caveats": ["The potential feels no long-range field, and it sets where the ions near the interface end up, and so the interface's dipole. Melting eight pairs again in r²SCAN moved their mean barriers by up to 0.7 eV, and the standard errors leave that out.", "A stack has a gap if r²SCAN gives it over 0.3 eV at its one k-point. The others are averaged in, and the mean is unsound if they are the majority.", "By our own rule, a cell is partly crystallised if its cations' strongest Bragg peak is over half a perfect crystal's. Glassy ones have 0.15 to 0.4 of it, and some lie between.", "The hybrid's gaps of these glasses can miss those of real films by about 2 eV either way. Silica's is 9.9 eV against a measured 8.9 (Afanas'ev and Stesmans, 2000)."], "against_photoemission": "This very pair wasn't compared. In the check's Hf₂La₂O₇ on Ge, the insulator's conduction edge over the channel's valence edge is 0.71 eV above one group's measured value, and the barrier for holes is 0.65 eV below what follows from that group's gap of the insulator. This design may miss by another amount.", "this_stack": {"electron_barrier_ev": 2.947, "hole_barrier_ev": 2.105, "r2scan_gap_at_one_k_point_ev": 0.102}, "mean_of_all_stacks": {"electron_barrier_ev": 2.734, "hole_barrier_ev": 2.319, "percent_with_a_gap": 80.0}, "partly_crystallised": false, "strongest_bragg_peak_of_the_cations": 0.322, "mean_atom_of_the_channel_faces": {"bonds_to_insulator_anions": 2.0, "bonds_to_insulator_cations": 0.0, "bonds_along_the_face": 0.0, "share_with_under_four_bonds": 0.062}, "largest_force_left_ev_angstrom": 0.426, "quench_ps": 14.1, "structure_from_learned_potential": {"lattice_angstrom": [[11.361, 0.0, 0.0], [0.0, 11.361, 0.0], [0.0, 0.0, 31.829]], "sites_fractional": [["Ge", 0.0241, 0.0237, 0.4486], ["Ge", 0.2298, 0.2392, 0.4476], ["Ge", 0.9953, 0.4939, 0.4475], ["Ge", 0.277, 0.7779, 0.4497], ["Ge", 0.4979, 0.9809, 0.4534], ["Ge", 0.7841, 0.2689, 0.4448], ["Ge", 0.5187, 0.5234, 0.4491], ["Ge", 0.7372, 0.7425, 0.4484], ["Ge", 0.1258, 0.3778, 0.4014], ["Ge", 0.3818, 0.1247, 0.4079], ["Ge", 0.1338, 0.883, 0.4044], ["Ge", 0.3803, 0.6329, 0.4036], ["Ge", 0.6269, 0.3753, 0.4056], ["Ge", 0.8887, 0.1286, 0.4004], ["Ge", 0.6239, 0.8765, 0.4027], ["Ge", 0.8813, 0.6343, 0.404], ["Ge", 0.0046, 0.2546, 0.3554], ["Ge", 0.2569, 0.0055, 0.3589], ["Ge", 0.0065, 0.7566, 0.3592], ["Ge", 0.2543, 0.5048, 0.3588], ["Ge", 0.5013, 0.2505, 0.3603], ["Ge", 0.7532, 0.0024, 0.3589], ["Ge", 0.5027, 0.7524, 0.3568], ["Ge", 0.7526, 0.5031, 0.3596], ["Ge", 0.125, 0.125, 0.3123], ["Ge", 0.375, 0.375, 0.3123], ["Ge", 0.125, 0.625, 0.3123], ["Ge", 0.375, 0.875, 0.3123], ["Ge", 0.625, 0.125, 0.3123], ["Ge", 0.875, 0.375, 0.3123], ["Ge", 0.625, 0.625, 0.3123], ["Ge", 0.875, 0.875, 0.3123], ["Ge", 0.0, 0.0, 0.2677], ["Ge", 0.25, 0.25, 0.2677], ["Ge", 0.0, 0.5, 0.2677], ["Ge", 0.25, 0.75, 0.2677], ["Ge", 0.5, 0.0, 0.2677], ["Ge", 0.75, 0.25, 0.2677], ["Ge", 0.5, 0.5, 0.2677], ["Ge", 0.75, 0.75, 0.2677], ["Ge", 0.125, 0.375, 0.2231], ["Ge", 0.375, 0.125, 0.2231], ["Ge", 0.125, 0.875, 0.2231], ["Ge", 0.375, 0.625, 0.2231], ["Ge", 0.625, 0.375, 0.2231], ["Ge", 0.875, 0.125, 0.2231], ["Ge", 0.625, 0.875, 0.2231], ["Ge", 0.875, 0.625, 0.2231], ["Ge", 0.0, 0.25, 0.1785], ["Ge", 0.25, 0.0, 0.1785], ["Ge", 0.0, 0.75, 0.1785], ["Ge", 0.25, 0.5, 0.1785], ["Ge", 0.5, 0.25, 0.1785], ["Ge", 0.75, 0.0, 0.1785], ["Ge", 0.5, 0.75, 0.1785], ["Ge", 0.75, 0.5, 0.1785], ["Ge", 0.125, 0.125, 0.1339], ["Ge", 0.375, 0.375, 0.1339], ["Ge", 0.125, 0.625, 0.1339], ["Ge", 0.375, 0.875, 0.1339], ["Ge", 0.625, 0.125, 0.1339], ["Ge", 0.875, 0.375, 0.1339], ["Ge", 0.625, 0.625, 0.1339], ["Ge", 0.875, 0.875, 0.1339], ["Ge", 0.0025, 0.0022, 0.0887], ["Ge", 0.2495, 0.2464, 0.0881], ["Ge", 0.9974, 0.5012, 0.087], ["Ge", 0.2464, 0.7545, 0.088], ["Ge", 0.4948, 0.0068, 0.0873], ["Ge", 0.7541, 0.2465, 0.0885], ["Ge", 0.501, 0.5, 0.0914], ["Ge", 0.7512, 0.7524, 0.0896], ["Ge", 0.121, 0.3688, 0.0434], ["Ge", 0.3602, 0.1179, 0.0389], ["Ge", 0.1371, 0.8909, 0.0411], ["Ge", 0.3826, 0.6306, 0.0485], ["Ge", 0.6218, 0.374, 0.0475], ["Ge", 0.905, 0.1493, 0.0444], ["Ge", 0.6361, 0.8901, 0.0468], ["Ge", 0.8766, 0.6332, 0.0429], ["Ge", 0.0576, 0.2457, 0.9802], ["Ge", 0.2346, 0.0071, 0.9806], ["Ge", 0.9833, 0.786, 0.999], ["Ge", 0.2689, 0.4892, 0.008], ["Ge", 0.477, 0.2741, 0.0021], ["Ge", 0.7832, 0.0103, 0.0062], ["Ge", 0.5317, 0.7389, 0.0075], ["Ge", 0.7268, 0.5175, 0.0041], ["O", 0.1323, 0.1272, 0.4714], ["O", 0.3477, 0.1467, 0.8814], ["O", 0.471, 0.803, 0.962], ["O", 0.036, 0.2311, 0.5641], ["O", 0.7263, 0.1383, 0.8655], ["O", 0.2755, 0.7359, 0.9091], ["La", 0.2873, 0.7484, 0.8328], ["O", 0.1511, 0.9826, 0.5643], ["O", 0.231, 0.5229, 0.8759], ["La", 0.1757, 0.0869, 0.8431], ["La", 0.2394, 0.9266, 0.7383], ["O", 0.067, 0.9494, 0.8848], ["La", 0.3614, 0.329, 0.9039], ["O", 0.5875, 0.8877, 0.6447], ["O", 0.3939, 0.7977, 0.7672], ["O", 0.6633, 0.9977, 0.7266], ["La", 0.2336, 0.16, 0.5502], ["O", 0.869, 0.8883, 0.9799], ["O", 0.6991, 0.4161, 0.5696], ["O", 0.9442, 0.2567, 0.9386], ["La", 0.4376, 0.5983, 0.7388], ["O", 0.9271, 0.3393, 0.7684], ["O", 0.0207, 0.719, 0.9499], ["La", 0.8395, 0.1648, 0.7993], ["O", 0.045, 0.123, 0.7722], ["O", 0.8775, 0.3931, 0.4621], ["O", 0.8537, 0.8105, 0.8756], ["O", 0.5268, 0.2523, 0.9506], ["O", 0.046, 0.2861, 0.687], ["La", 0.2098, 0.6523, 0.6455], ["O", 0.6246, 0.9493, 0.9058], ["O", 0.8564, 0.6036, 0.5617], ["O", 0.782, 0.2101, 0.4954], ["O", 0.2659, 0.5791, 0.7876], ["O", 0.1093, 0.7441, 0.5877], ["La", 0.649, 0.2559, 0.7137], ["O", 0.1977, 0.3422, 0.7716], ["O", 0.4431, 0.6304, 0.6634], ["O", 0.3735, 0.3765, 0.8253], ["O", 0.2217, 0.7212, 0.4978], ["O", 0.9496, 0.3958, 0.6145], ["Ta", 0.5266, 0.8248, 0.9058], ["O", 0.4654, 0.5152, 0.501], ["La", 0.076, 0.4513, 0.7249], ["La", 0.9717, 0.7501, 0.5308], ["O", 0.4913, 0.7394, 0.5676], ["O", 0.0075, 0.5094, 0.9104], ["O", 0.1521, 0.3049, 0.8579], ["La", 0.8382, 0.5792, 0.634], ["O", 0.5036, 0.4028, 0.7486], ["Ta", 0.8813, 0.4636, 0.8042], ["O", 0.9205, 0.0116, 0.8335], ["La", 0.3128, 0.8585, 0.5554], ["O", 0.0977, 0.0966, 0.9835], ["La", 0.7775, 0.9818, 0.6684], ["La", 0.2617, 0.5152, 0.5208], ["O", 0.6118, 0.7457, 0.7384], ["La", 0.8425, 0.0016, 0.9043], ["Ta", 0.5559, 0.3914, 0.8095], ["La", 0.0384, 0.9197, 0.619], ["O", 0.7454, 0.0965, 0.9625], ["O", 0.0483, 0.4923, 0.8147], ["La", 0.8281, 0.6379, 0.9138], ["O", 0.3527, 0.8253, 0.6276], ["La", 0.9644, 0.7536, 0.7226], ["O", 0.5027, 0.2684, 0.5978], ["Ta", 0.03, 0.3539, 0.8957], ["O", 0.9033, 0.3228, 0.859], ["La", 0.6484, 0.6154, 0.5428], ["Ta", 0.218, 0.444, 0.8179], ["Ta", 0.9964, 0.852, 0.8404], ["Ta", 0.5124, 0.7477, 0.6272], ["La", 0.885, 0.3622, 0.5404], ["O", 0.2678, 0.3125, 0.4948], ["O", 0.2853, 0.5137, 0.5893], ["O", 0.1957, 0.108, 0.7061], ["O", 0.9476, 0.9568, 0.4895], ["O", 0.8082, 0.5607, 0.8491], ["O", 0.4222, 0.8797, 0.8657], ["O", 0.6915, 0.379, 0.6561], ["O", 0.5504, 0.2135, 0.7884], ["O", 0.0112, 0.5876, 0.6768], ["O", 0.9015, 0.8005, 0.7927], ["O", 0.6219, 0.7062, 0.8858], ["La", 0.7116, 0.2801, 0.9168], ["O", 0.8604, 0.788, 0.6639], ["O", 0.6382, 0.6399, 0.9846], ["O", 0.2065, 0.5591, 0.9647], ["O", 0.429, 0.9855, 0.716], ["O", 0.5866, 0.0106, 0.496], ["O", 0.0461, 0.5223, 0.4993], ["O", 0.1544, 0.3073, 0.9396], ["O", 0.6492, 0.6504, 0.6171], ["O", 0.375, 0.3912, 0.9846], ["O", 0.722, 0.3753, 0.8003], ["O", 0.885, 0.898, 0.5755], ["Ta", 0.6639, 0.2844, 0.607], ["O", 0.8487, 0.149, 0.7196], ["La", 0.3525, 0.2197, 0.749], ["O", 0.3804, 0.8833, 0.4739], ["La", 0.455, 0.0614, 0.6424], ["O", 0.5512, 0.5593, 0.8072], ["O", 0.9989, 0.9617, 0.7033], ["O", 0.8594, 0.576, 0.7629], ["O", 0.3254, 0.065, 0.7965], ["O", 0.1423, 0.8778, 0.8063], ["La", 0.5147, 0.0791, 0.845], ["La", 0.3761, 0.3948, 0.6403], ["La", 0.7125, 0.7169, 0.8107], ["O", 0.6526, 0.1444, 0.6492], ["O", 0.6407, 0.6201, 0.4629], ["O", 0.2114, 0.263, 0.619], ["O", 0.7692, 0.4625, 0.9546], ["O", 0.262, 0.4845, 0.692], ["O", 0.0774, 0.7099, 0.8639], ["O", 0.7757, 0.1904, 0.5782], ["La", 0.7735, 0.0198, 0.5285], ["O", 0.5598, 0.3416, 0.8685], ["O", 0.5958, 0.9124, 0.8037], ["Ta", 0.023, 0.126, 0.7146], ["O", 0.9773, 0.1163, 0.641], ["Ta", 0.5451, 0.8944, 0.7481], ["Ta", 0.0435, 0.2621, 0.6236], ["Ta", 0.1512, 0.6387, 0.9151], ["O", 0.4504, 0.2363, 0.6855], ["O", 0.1632, 0.7698, 0.7019], ["O", 0.7675, 0.7791, 0.5014], ["O", 0.3826, 0.042, 0.5755]]}, "structure_after_r2scan": {"lattice_angstrom": [[11.361, 0.0, 0.0], [0.0, 11.361, 0.0], [0.0, 0.0, 31.829]], "sites_fractional": [["Ge", 0.018, 0.0163, 0.4471], ["Ge", 0.2224, 0.2336, 0.4464], ["Ge", 0.9877, 0.4881, 0.4464], ["Ge", 0.2725, 0.7716, 0.4457], ["Ge", 0.4911, 0.9765, 0.4509], ["Ge", 0.7803, 0.2639, 0.4419], ["Ge", 0.5117, 0.517, 0.4446], ["Ge", 0.7281, 0.7364, 0.4469], ["Ge", 0.1213, 0.3744, 0.4006], ["Ge", 0.3776, 0.1239, 0.4073], ["Ge", 0.1296, 0.8796, 0.4025], ["Ge", 0.3765, 0.6288, 0.4004], ["Ge", 0.6237, 0.3704, 0.4037], ["Ge", 0.8855, 0.1243, 0.3988], ["Ge", 0.6205, 0.8741, 0.4012], ["Ge", 0.8783, 0.6325, 0.4038], ["Ge", 0.0018, 0.2515, 0.3545], ["Ge", 0.2546, 0.0037, 0.3582], ["Ge", 0.0031, 0.7532, 0.358], ["Ge", 0.25, 0.5006, 0.3574], ["Ge", 0.4983, 0.2477, 0.3588], ["Ge", 0.7504, 0.9995, 0.3576], ["Ge", 0.5009, 0.7503, 0.3555], ["Ge", 0.7505, 0.5011, 0.3592], ["Ge", 0.125, 0.125, 0.3123], ["Ge", 0.375, 0.375, 0.3123], ["Ge", 0.125, 0.625, 0.3123], ["Ge", 0.375, 0.875, 0.3123], ["Ge", 0.625, 0.125, 0.3123], ["Ge", 0.875, 0.375, 0.3123], ["Ge", 0.625, 0.625, 0.3123], ["Ge", 0.875, 0.875, 0.3123], ["Ge", 0.0, 0.0, 0.2677], ["Ge", 0.25, 0.25, 0.2677], ["Ge", 0.0, 0.5, 0.2677], ["Ge", 0.25, 0.75, 0.2677], ["Ge", 0.5, 0.0, 0.2677], ["Ge", 0.75, 0.25, 0.2677], ["Ge", 0.5, 0.5, 0.2677], ["Ge", 0.75, 0.75, 0.2677], ["Ge", 0.125, 0.375, 0.2231], ["Ge", 0.375, 0.125, 0.2231], ["Ge", 0.125, 0.875, 0.2231], ["Ge", 0.375, 0.625, 0.2231], ["Ge", 0.625, 0.375, 0.2231], ["Ge", 0.875, 0.125, 0.2231], ["Ge", 0.625, 0.875, 0.2231], ["Ge", 0.875, 0.625, 0.2231], ["Ge", 0.0, 0.25, 0.1785], ["Ge", 0.25, 0.0, 0.1785], ["Ge", 0.0, 0.75, 0.1785], ["Ge", 0.25, 0.5, 0.1785], ["Ge", 0.5, 0.25, 0.1785], ["Ge", 0.75, 0.0, 0.1785], ["Ge", 0.5, 0.75, 0.1785], ["Ge", 0.75, 0.5, 0.1785], ["Ge", 0.125, 0.125, 0.1339], ["Ge", 0.375, 0.375, 0.1339], ["Ge", 0.125, 0.625, 0.1339], ["Ge", 0.375, 0.875, 0.1339], ["Ge", 0.625, 0.125, 0.1339], ["Ge", 0.875, 0.375, 0.1339], ["Ge", 0.625, 0.625, 0.1339], ["Ge", 0.875, 0.875, 0.1339], ["Ge", 0.9992, 0.0051, 0.089], ["Ge", 0.2457, 0.2505, 0.089], ["Ge", 0.9965, 0.5015, 0.0871], ["Ge", 0.2499, 0.7499, 0.0891], ["Ge", 0.4996, 0.0018, 0.088], ["Ge", 0.7552, 0.2463, 0.0882], ["Ge", 0.5003, 0.4998, 0.092], ["Ge", 0.7499, 0.7527, 0.0888], ["Ge", 0.1194, 0.3705, 0.0428], ["Ge", 0.3746, 0.1298, 0.0432], ["Ge", 0.1218, 0.8721, 0.0445], ["Ge", 0.3835, 0.6279, 0.048], ["Ge", 0.6215, 0.3744, 0.0475], ["Ge", 0.9016, 0.145, 0.0418], ["Ge", 0.635, 0.8872, 0.0441], ["Ge", 0.8713, 0.6287, 0.0417], ["Ge", 0.054, 0.2432, 0.9816], ["Ge", 0.2308, 0.0137, 0.0016], ["Ge", 0.9762, 0.7775, 0.9971], ["Ge", 0.2685, 0.4886, 0.0085], ["Ge", 0.4777, 0.2805, 0.0011], ["Ge", 0.782, 0.0053, 0.0034], ["Ge", 0.5256, 0.7385, 0.0059], ["Ge", 0.7181, 0.5177, 0.0028], ["O", 0.1265, 0.1195, 0.4684], ["O", 0.3359, 0.1342, 0.882], ["O", 0.4483, 0.8, 0.9638], ["O", 0.0182, 0.2242, 0.5613], ["O", 0.7055, 0.1236, 0.8642], ["O", 0.2904, 0.7166, 0.9055], ["La", 0.2679, 0.7335, 0.8272], ["O", 0.1368, 0.9818, 0.5648], ["O", 0.223, 0.5045, 0.8771], ["La", 0.1694, 0.0658, 0.8455], ["La", 0.2111, 0.9153, 0.7355], ["O", 0.0261, 0.9458, 0.879], ["La", 0.3535, 0.3174, 0.9028], ["O", 0.5604, 0.8624, 0.6364], ["O", 0.3674, 0.7749, 0.7631], ["O", 0.6335, 0.9727, 0.7174], ["La", 0.2241, 0.1576, 0.551], ["O", 0.867, 0.8828, 0.9782], ["O", 0.6736, 0.4009, 0.5651], ["O", 0.9399, 0.2543, 0.9417], ["La", 0.417, 0.5757, 0.7367], ["O", 0.9272, 0.3082, 0.778], ["O", 0.023, 0.7163, 0.9489], ["La", 0.8156, 0.1443, 0.7966], ["O", 0.021, 0.0841, 0.7659], ["O", 0.8678, 0.3901, 0.4592], ["O", 0.8271, 0.7811, 0.8734], ["O", 0.5216, 0.2482, 0.9502], ["O", 0.0166, 0.2646, 0.6855], ["La", 0.183, 0.6341, 0.6434], ["O", 0.5816, 0.9272, 0.9012], ["O", 0.8354, 0.5856, 0.5606], ["O", 0.777, 0.2003, 0.4911], ["O", 0.2415, 0.5574, 0.7863], ["O", 0.0989, 0.7354, 0.5837], ["La", 0.6242, 0.2235, 0.7079], ["O", 0.1722, 0.3236, 0.7718], ["O", 0.4143, 0.6107, 0.6605], ["O", 0.358, 0.356, 0.8221], ["O", 0.2154, 0.7115, 0.4923], ["O", 0.922, 0.3773, 0.6137], ["Ta", 0.4684, 0.8095, 0.9032], ["O", 0.4563, 0.5021, 0.4955], ["La", 0.0485, 0.4291, 0.723], ["La", 0.9504, 0.7374, 0.5341], ["O", 0.4534, 0.7052, 0.5628], ["O", 0.0112, 0.5014, 0.9145], ["O", 0.1417, 0.2821, 0.8591], ["La", 0.8057, 0.5545, 0.6341], ["O", 0.4843, 0.38, 0.7451], ["Ta", 0.8703, 0.4408, 0.8068], ["O", 0.868, 0.9705, 0.8261], ["La", 0.2898, 0.8486, 0.5517], ["O", 0.1081, 0.094, 0.983], ["La", 0.7503, 0.9448, 0.6566], ["La", 0.2537, 0.5099, 0.5205], ["O", 0.5865, 0.7232, 0.737], ["La", 0.7996, 0.9724, 0.899], ["Ta", 0.5431, 0.3694, 0.8064], ["La", 0.0438, 0.9131, 0.6224], ["O", 0.7372, 0.0843, 0.9592], ["O", 0.0328, 0.4692, 0.8259], ["La", 0.8372, 0.616, 0.9124], ["O", 0.3279, 0.8113, 0.6234], ["La", 0.9345, 0.7353, 0.719], ["O", 0.4717, 0.2599, 0.5924], ["Ta", 0.025, 0.3451, 0.8965], ["O", 0.8845, 0.3156, 0.8662], ["La", 0.6266, 0.5967, 0.5401], ["Ta", 0.2001, 0.4223, 0.8176], ["Ta", 0.9692, 0.8331, 0.8362], ["Ta", 0.4803, 0.7227, 0.622], ["La", 0.8662, 0.3538, 0.54], ["O", 0.2569, 0.3068, 0.4933], ["O", 0.2612, 0.4934, 0.5881], ["O", 0.1526, 0.0695, 0.6938], ["O", 0.9403, 0.9476, 0.487], ["O", 0.7871, 0.5429, 0.8485], ["O", 0.3755, 0.8852, 0.8615], ["O", 0.6582, 0.3591, 0.6516], ["O", 0.5387, 0.1947, 0.7855], ["O", 0.9921, 0.5721, 0.6742], ["O", 0.8797, 0.7596, 0.7919], ["O", 0.5564, 0.6943, 0.8787], ["La", 0.7062, 0.2713, 0.9143], ["O", 0.8091, 0.7466, 0.666], ["O", 0.6291, 0.6377, 0.9825], ["O", 0.2051, 0.5631, 0.9664], ["O", 0.4, 0.9589, 0.712], ["O", 0.5817, 0.0058, 0.4925], ["O", 0.0374, 0.5185, 0.4974], ["O", 0.1501, 0.3034, 0.941], ["O", 0.6198, 0.6277, 0.6121], ["O", 0.3709, 0.3896, 0.9836], ["O", 0.7106, 0.3585, 0.7983], ["O", 0.8687, 0.8877, 0.5791], ["Ta", 0.6333, 0.2672, 0.6021], ["O", 0.8178, 0.1455, 0.7193], ["La", 0.3344, 0.2113, 0.7489], ["O", 0.3741, 0.8776, 0.4692], ["La", 0.4276, 0.0344, 0.6399], ["O", 0.5366, 0.5373, 0.8027], ["O", 0.937, 0.9425, 0.6966], ["O", 0.8756, 0.5364, 0.7599], ["O", 0.3018, 0.0539, 0.7927], ["O", 0.1142, 0.856, 0.8032], ["La", 0.4984, 0.0616, 0.8441], ["La", 0.3538, 0.3758, 0.641], ["La", 0.6786, 0.6997, 0.8135], ["O", 0.6237, 0.1231, 0.6413], ["O", 0.6338, 0.6119, 0.4582], ["O", 0.1879, 0.2468, 0.619], ["O", 0.7566, 0.4559, 0.9542], ["O", 0.239, 0.468, 0.6927], ["O", 0.0689, 0.7025, 0.8666], ["O", 0.7525, 0.1796, 0.5733], ["La", 0.769, 0.0131, 0.5277], ["O", 0.5475, 0.325, 0.8656], ["O", 0.57, 0.897, 0.7995], ["Ta", 0.986, 0.1019, 0.7097], ["O", 0.9477, 0.1003, 0.6364], ["Ta", 0.5216, 0.8734, 0.744], ["Ta", 0.0188, 0.2446, 0.6215], ["Ta", 0.1537, 0.6278, 0.9138], ["O", 0.4196, 0.2101, 0.6829], ["O", 0.1229, 0.7853, 0.6874], ["O", 0.7527, 0.7733, 0.4997], ["O", 0.3685, 0.0266, 0.5703]]}, "definitions": "The barrier for holes is the channel's valence edge less the insulator's, and that for electrons is the insulator's conduction edge less the channel's. By our own rule, the glass's valence edge passes over one filled level for every 20 anions, which in oxides usually puts it 0.2 to 0.7 eV under the highest, and with nitrogen can put it further. Its conduction edge passes over up to as many empty levels that are spread over fewer than ten atoms.", "run_times": ["r²SCAN and HSE06 on the channel's crystal in our DFT code (8 atoms): 44 s on 16 vCPUs (Intel Xeon).", "melt, quench and vibrations of the glass with PET-MAD, 6 runs (95 atoms): 2,157 to 3,503 s each on 4 vCPUs (AMD EPYC).", "r²SCAN relaxation of the glass in our DFT code, 6 runs (95 atoms): 153 to 1,189 s each on 16 vCPUs (AMD EPYC, Intel Xeon).", "levels of the glass in our DFT code, once with HSE06 and twice with dielectric-dependent PBE0, 6 runs (95 atoms): 379 to 467 s each on 16 vCPUs (AMD EPYC, Intel Xeon).", "melt and quench of the insulator on the channel with PET-MAD, 10 runs (216 atoms): 802 to 1,340 s each on 16 vCPUs (AMD EPYC).", "r²SCAN relaxation of the stack in our DFT code, 10 runs (216 atoms): 286 to 861 s each on 16 vCPUs (AMD EPYC, Intel Xeon)."]}